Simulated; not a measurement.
{"formula": "La2Mg15Zn2", "space_group": "R-3m", "property": "optical response and colour of a metal", "method": {"name": "r²SCAN", "program": "dft", "known_error": "In our tests on 21 metals, its reflectance near 633 nm missed the measured one by 4 percentage points in the median, but by 19 to 28 in copper, TiN and AuAl₂, and in an earlier test by 38 in VN."}, "notes": ["The spectrum is that of independent particles, without local fields or spin–orbit coupling. The free electrons' damping isn't calculated, but taken as 0.1 eV. The transitions between bands are smeared by 0.1 eV, and their lifetimes, which would smooth peaks and dips, are left out.", "A reflectance is a flat surface's at normal incidence, and the colour is that of its mirror reflection in daylight. They and ε are means over polarisations. The film is free-standing and has that mean ε, and the sunlight is AM1.5G. The sphere is far smaller than the wavelength, and a value for a range is a mean over photon energy. The dip is the lowest clear local minimum from 390 to 750 nm, and its place is only rough.", "r²SCAN misplaces the f levels of La, so the transitions from or to them are unreliable.", "The lowest plasmon is taken as the first energy at which ε₁ rises through zero with an ε₂ under 2, or under 5 if that zero is sharp. The strongest peak of energy loss can lie far higher. Over 8 eV ε₁ often grazes zero, so the plasmon can be many eV wide, and another zero could have counted. Its energy hasn't been tested against measurement."], "structure": {"cell": {"a": 10.168, "c": 15.075}, "sites": [["La", "6c", 0, 0, 0.3257], ["Mg", "9d", 0.5, 0, 0.5], ["Mg", "18f", 0.2942, 0, 0], ["Mg", "18h", 0.1654, 0.8346, 0.4862], ["Zn", "6c", 0, 0, 0.0925]], "relaxed_in": "r²SCAN", "starting_structure": "a calculated one from the Alexandria database"}, "values": {"unscreened_plasma_energy_of_free_electrons_eV": 3.01, "least_unscreened_plasma_energy_over_polarisations_eV": 2.92, "polarisation_of_plasmon_and_onset": "none, as they are those of the mean ε", "lowest_plasmon_eV": 10.72, "interband_onset_eV": null, "reflectance_percent": {"450 nm": 68, "550 nm": 70, "633 nm": 75, "650 nm": 75}, "permittivity_at_633_nm": {"ε1": -19, "ε2": 21}, "dip_in_reflectance": {"wavelength_nm": 470, "reflectance_percent": 67}, "interband_ε2": {"0.5 eV": 110, "0.75 eV": 66, "1 eV": 55, "1.25 eV": 49, "1.5 eV": 47, "2 eV": 20, "3 eV": 11, "5 eV": 1.9}, "plasmonic_quality_−ε1/ε2_at_633_nm": 0.92, "colour_CIELAB": {"L*": 87, "a*": 2, "b*": 2, "C*": 3}, "sunlight_absorbed_by_an_opaque_piece_percent": 28, "daylight_through_a_10_nm_film_percent": 21, "width_of_hyperbolic_range_eV": 0.0, "absorption_of_a_small_sphere_in_water_um2_per_um3": {"400 to 700 nm": 12, "700 to 1350 nm": 2.9}, "mean_interband_ε2_from_800_to_2500_nm": 61}, "ground_state": {"method": "r²SCAN", "program": "dft", "energy_above_hull_meV_per_atom": 55, "magnetic_order": "none"}, "notes_on_the_results": {"notes": ["The free electrons' plasma energy is 3.01 eV (2.9 across c and 3.2 along c). With the transitions between bands, the lowest plasmon lies at 10.72 eV, where the mean ε₁ rises through zero and ε₂, with the free electrons' part, is 0.14.", "The mean ε₂ of the transitions between bands is already over 1 at 0.3 eV, the lowest energy that is looked at, so no onset is given. A clear window, in which it stays under 1 just above the plasmon, is looked for only where the plasmon lies under 5 eV.", "The absorption of a small sphere of it in water has no strong, clear peak between 0.5 and 5 eV, but rises to 215 μm² per μm³ by 5 eV. The sphere's plasmon needs ε₁ near −3.5 and a small ε₂."]}, "run_times": {"this_property": ["r²SCAN single point with independent-particle optics (19 atoms, 175 k-points, 248 bands, k·p interpolation between the k-points): 67 s on 16 vCPUs (Intel Xeon)."]}}